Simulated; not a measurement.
{"formula": "La4O4Se2S", "space_group": "Amm2", "property": "electric field gradients and quadrupole couplings", "method": {"name": "r²SCAN", "program": "dft", "known_error": "In our tests on 74 crystals, 83 quadrupole couplings of various elements lay typically 10% from the measured ones, and within 25% four times in five, though small ones can be far off."}, "notes": ["The gradients are for atoms at rest. Vzz is the tensor's principal value of largest size. A coupling is the size of eQVzz/h, for the isotope's tabulated quadrupole moment Q (Stone, IAEA, INDC(NDS)-0833, 2021). A site's number counts its element's sites in the structure's order.", "The remaining notes are on the crystal's structure and ground state.", "The gap in r²SCAN is typically 20 to 30% too narrow, by our tests."], "structure": {"cell": {"a": 8.497, "b": 4.082, "c": 13.141}, "sites": [["La", "2a", 0, 0, 0], ["La", "2b", 0.5, 0, 0.0249], ["La", "4c", 0.2326, 0, 0.6913], ["O", "2a", 0, 0, 0.5889], ["O", "2b", 0.5, 0, 0.6232], ["O", "4c", 0.2415, 0, 0.0948], ["Se", "4c", 0.3543, 0, 0.3633], ["S", "2a", 0, 0, 0.3149]], "relaxed_in": "r²SCAN", "starting_structure": "a calculated one, made by putting other elements into a structure from the Materials Project or the Crystallography Open Database and relaxing it with the learned potential PET-OMat"}, "values": {"sites": {"La1": {"Vzz_1e21_V_per_m2": -11.0, "asymmetry": 0.73, "Vzz_axis": "along b", "isotope": "139La", "quadrupole_coupling_size_MHz": 54.6, "highest_NQR_line_MHz": 11.0}, "La2": {"Vzz_1e21_V_per_m2": 12.0, "asymmetry": 0.75, "Vzz_axis": "along c", "isotope": "139La", "quadrupole_coupling_size_MHz": 59.9, "highest_NQR_line_MHz": 12.1}, "La3": {"Vzz_1e21_V_per_m2": 9.06, "asymmetry": 0.18, "Vzz_axis": "at 73° to its shortest bond (to O)", "isotope": "139La", "quadrupole_coupling_size_MHz": 45.1, "highest_NQR_line_MHz": 9.64}, "O1": {"Vzz_1e21_V_per_m2": -0.85, "asymmetry": 0.5, "isotope": "17O", "quadrupole_coupling_size_MHz": 0.526, "highest_NQR_line_MHz": 0.151}, "O2": {"Vzz_1e21_V_per_m2": 0.57, "asymmetry": 0.54, "isotope": "17O", "quadrupole_coupling_size_MHz": 0.352, "highest_NQR_line_MHz": 0.101}, "O3": {"Vzz_1e21_V_per_m2": 0.6, "asymmetry": 0.07, "isotope": "17O", "quadrupole_coupling_size_MHz": 0.374, "highest_NQR_line_MHz": 0.112}, "Se": {"Vzz_1e21_V_per_m2": 51.9, "asymmetry": 0.02}, "S": {"Vzz_1e21_V_per_m2": 3.43, "asymmetry": 0.66, "isotope": "33S", "quadrupole_coupling_size_MHz": 5.75, "highest_NQR_line_MHz": 3.08}}}, "ground_state": {"method": "r²SCAN", "program": "dft", "energy_above_hull_meV_per_atom": 2, "magnetic_order": "none"}, "run_times": {"this_property": ["r²SCAN single point with electric field gradients (11 atoms, 162 k-points): 22 s on 4 vCPUs (AMD EPYC)."]}}